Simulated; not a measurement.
{"formula": "Ca2Ag9Zn3", "space_group": "C222", "property": "orbital make-up of the electronic states", "method": {"name": "r²SCAN, with Löwdin's projections of the states", "program": "our DFT code", "known_error": "In our tests on 61 crystals, our DFT code and VASP agreed within 0.05 eV on a centre and 1 point on a share nine times in ten, but another choice of orbitals often changes a share by 10 to 60% of itself, and typically moves a centre by 0.1 eV, or by 0.3 for an early metal's d and 0.7 for a metal's p."}, "notes": ["Our DFT code projects the states on free atoms' orbitals, made orthogonal by Löwdin's method, and our own script averages over energy, so counts and shares are approximate.", "A shell's centre is the mean energy of the middle 80% of its filled states, over all its element's atoms, and its marks are the means around their 10% and 90% points. Its count includes its share of the bonds, so a formally empty shell has one too.", "In our tests against measurement (in arXiv:1505.05245 and arXiv:2007.11150), r²SCAN put the d states of Zn and Cd 1.6 to 3.2 eV too high.", "Energies are from the Fermi level, and states are counted down to −12 eV, or −17 for Zn 3d. A shell may have gaps between its marks, so its centre is a mean and needn't be a level. Weight in a distant band can pull a mark far out, and the centre too.", "Densities of states are of both spins, and are converged to about 5%, except beside narrow peaks and in dips. Those at the Fermi level are averaged over about 0.1 eV, so beside a steep edge they take in its tail.", "The empty d shell of Ca is projected on for the shares, and not for the counts.", "The d shell of Ca is wide enough to take in part of the neighbours' states, so its weight at the Fermi level can be too high."], "caution": "Some of these results are doubtful; see the notes after them.", "values": {"filled_shells": {"Ag 4d": {"electrons_per_atom": 9.9, "centre_eV": -5.12, "lower_mark_eV": -6.1, "upper_mark_eV": -4.0}, "Zn 3d": {"electrons_per_atom": 10.0, "centre_eV": -7.55, "lower_mark_eV": -7.9, "upper_mark_eV": -6.9}}, "states_at_the_fermi_level_per_eV_per_atom": 0.35, "mean_states_per_eV_per_atom_in_ranges_from_the_fermi_level": {"−1.5 to 0 eV": 0.28, "−0.3 to 0 eV": 0.3, "0 to 0.3 eV": 0.35, "0 to 1.5 eV": 0.36}, "shares_at_the_fermi_level_percent": {"Ca 3d": 23, "Ag 4d": 7, "the rest": 69}, "states_at_the_fermi_level_per_eV_per_atom_of_its_element": {"Ca 3d": 0.56, "Ag 4d": 0.036, "Zn 3d": 0.007}}, "structure": {"cell": {"a": 5.293, "b": 9.948, "c": 9.92}, "sites": [["Ca", "4k", 0.25, 0.25, 0.2466], ["Ag", "2a", 0, 0, 0], ["Ag", "4k", 0.25, 0.25, 0.5492], ["Ag", "4k", 0.25, 0.25, 0.9426], ["Ag", "8l", 0.2479, 0.4471, 0.7446], ["Zn", "2b", 0, 0.5, 0], ["Zn", "2c", 0.5, 0, 0.5], ["Zn", "2d", 0, 0, 0.5]], "relaxed_in": "r²SCAN", "starting_structure": "a guess, made by putting other elements into another crystal's structure, and relaxing or resizing it with learned potentials"}, "ground_state": {"method": "r²SCAN", "program": "our DFT code", "energy_above_hull_meV_per_atom": 19, "magnetic_order": "none"}, "notes_on_the_results": {"notes": ["Within 1.5 eV of the Fermi level the density of states, per eV and atom and averaged over about 0.1 eV, is highest (0.45) at +0.75 eV. Within 1.5 eV of the Fermi level it is lowest (0.24) at −0.90 eV.", "The rest of the states lies in shells that aren't named, such as most elements' outer s, or in no orbital, as between the atoms. At the Fermi level it is so large that the named shells are a poor description. Most metals' empty p shells aren't projected on, so their neighbours' counts and shares take in part of that weight."]}, "run_times": {"this_property": ["Our DFT code, r²SCAN single point with density of states, 2 runs (14 atoms, 256 k-points, 1,372-point k-mesh for the density of states): 62 to 95 s each on 16 vCPUs (AMD EPYC).", "Of these, the runs added for the analysis of the shells (methods run: r²SCAN) used 17 vCPU-minutes.", "Of these, the runs added for the analysis of the Fermi level (methods run: r²SCAN) used 25 vCPU-minutes.", "A calculation may also rest on runs that weren't added for it."]}}